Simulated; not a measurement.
{"formula": "La2PtZn7", "space_group": "P-4m2", "property": "relaxed structure and formation energy", "method": {"name": "r²SCAN", "program": "dft", "known_error": "On alloys and other crystals with few anions or none in our tests, it missed measured formation enthalpies by 0.05 eV per atom and volumes by 1.5% on average. Its competing phases and elements may have used any of our builds. Put on one zero, their energies agreed within 0.13 meV per atom in nine of ten, but about one magnetic run in fifty ended in another state."}, "notes": ["A learned potential took the relaxation's first steps, and DFT finished it. No distortion of lower symmetry was looked for, except any that an order of spins or orbitals brings, so the crystal may be unstable against one.", "The values with spin–orbit coupling rest on a further run, with no atom moved. All the others leave it out.", "The hull is built from a list of measured and predicted phases of these elements, in the same method. Most of those were relaxed by a learned potential and then loosely by DFT, which in a few left the potential's cell as it was.", "In our tests the cohesive energies of 22 transition metals missed by 0.4 eV per atom on average, and a compound carries its elements' errors in proportion.", "The states at the Fermi level are averaged over about 0.1 eV.", "A label such as Zn1 counts that element's sites, in the structure's order.", "The formation energy is relative to double hcp La, fcc Pt and hcp Zn.", "Our list of phases has no other structure of this formula, so none was compared."], "values": {"formation_energy_eV_per_atom": -0.473, "energy_above_hull_meV_per_atom": 50, "cohesive_energy_eV_per_atom": 2.86, "band_gap_eV": 0.0, "states_at_fermi_level_per_eV_per_atom": 0.61, "unenhanced_sommerfeld_coefficient_mJ_per_K2_per_mol_of_atoms": 1.44, "density_g_per_cm3": 8.0, "volume_Å3_per_atom": 19.32, "magnetic_order": "none", "formation_energy_with_spin_orbit_eV_per_atom": -0.468, "band_gap_with_spin_orbit_eV": 0.0, "states_at_fermi_level_with_spin_orbit_per_eV_per_atom": 0.62, "dimensions_of_bonding": 3, "is_polar": false, "nearest_neighbours_Å": {"Zn–Zn": 2.47, "Pt–Zn": 2.54, "La–Pt": 3.28}, "neighbours": {"La": "2 Pt at 3.28 Å and 14 Zn at 3.28 to 3.40 Å", "Pt": "8 Zn (4 at 2.54 and 4 at 3.10 Å) and 4 La at 3.28 Å", "Zn1": "4 Zn at 2.54 Å, 4 Pt at 3.10 Å and 4 La at 3.28 Å [distorted cuboctahedron]", "Zn2 and Zn3": "8 Zn (4 at 2.54 and 4 at 3.10 Å) and 4 La at 3.40 Å", "Zn4": "5 Zn (1 at 2.47 and 4 at 2.54 Å) and 4 La at 3.36 Å", "Zn5": "3 Zn (1 at 2.47 and 2 at 2.54 Å), 2 Pt at 2.54 Å and 4 La at 3.30 Å"}, "lowest_mixture_of_other_formulas": [{"formula": "La3Zn22", "space_group": "I4_1/amd", "share_of_atoms": 0.5, "formation_energy_eV_per_atom": -0.314, "structure_is_from": "the Materials Project"}, {"formula": "LaPtZn", "space_group": "Pnma", "share_of_atoms": 0.3, "formation_energy_eV_per_atom": -0.972, "structure_is_by_analogy": true}, {"formula": "LaZn4", "space_group": "Cmcm", "share_of_atoms": 0.2, "formation_energy_eV_per_atom": -0.372, "structure_is_from": "the Materials Project"}], "energy_above_that_mixture_meV_per_atom": 50}, "structure": {"cell": {"a": 4.378, "c": 10.083}, "sites": [["La", "2g", 0, 0.5, 0.2425], ["Pt", "1a", 0, 0, 0], ["Zn", "1b", 0.5, 0.5, 0], ["Zn", "1c", 0.5, 0.5, 0.5], ["Zn", "1d", 0, 0, 0.5], ["Zn", "2g", 0, 0.5, 0.6272], ["Zn", "2g", 0, 0.5, 0.8723]], "relaxed_in": "r²SCAN", "before_relaxation": {"source": "a calculated one from the Alexandria database", "space_group": "P-4m2", "cell": {"a": 4.429, "c": 10.111}, "sites": [["La", "2g", 0, 0.5, 0.2425], ["Pt", "1a", 0, 0, 0], ["Zn", "1b", 0.5, 0.5, 0], ["Zn", "1c", 0.5, 0.5, 0.5], ["Zn", "1d", 0, 0, 0.5], ["Zn", "2g", 0, 0.5, 0.6269], ["Zn", "2g", 0, 0.5, 0.8718]]}}, "notes_on_the_results": {"notes": ["No lower state came from starting with parallel or opposed spins."]}, "run_times": {"relaxation_and_ground_state": ["The learned potential PET-MAD, first guess at the structure, which DFT may not use (10 atoms): 13 s on 4 vCPUs (AMD EPYC).", "r²SCAN single point, 8 runs (10 atoms): from 7 s (192 k-points, light settings) to 41 s (192 k-points, spin-polarised, light settings) on 4 vCPUs, summing to 2.6 min.", "r²SCAN single point, 4 runs (20 atoms, spin-polarised, light settings): from 16 s (96 k-points) to 24 s (98 k-points) on 16 vCPUs (AMD EPYC), summing to 82 s.", "r²SCAN relaxation (10 atoms, 196 k-points, 5 steps): 22 s on 4 vCPUs (AMD EPYC).", "r²SCAN single point with band energies (10 atoms, 256 k-points, bands at 126 k-points): 17 s on 16 vCPUs (AMD EPYC).", "r²SCAN single point with density of states (10 atoms, 147 k-points, 1,176-point k-mesh for the density of states): 11 s on 16 vCPUs (AMD EPYC).", "r²SCAN+SOC single point with density of states (10 atoms, 147 k-points, 1,176-point k-mesh for the density of states): 36 s on 16 vCPUs (AMD EPYC).", "Together these used 52 vCPU-minutes."]}}